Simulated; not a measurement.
{"formula": "RbRhIO6", "space_group": "P312", "property": "Bader charges", "method": {"name": "r²SCAN, with Bader's analysis of the density", "program": "our DFT code", "known_error": "In our tests on over 100 crystals, our DFT code's and VASP's mean charges of an element differed by 0.01 e in the median, and by about 0.3 e at most, in perchlorates, where our DFT code's match a calculation with all the electrons."}, "notes": ["Sites are numbered by element in the order of the structure's list, and are given only where an element's atoms differ by 0.05 e or more.", "A range is over the atoms of one site, which the magnetic order or its distortion makes unlike.", "A Bader charge is not an oxidation state: in a salt it's usually smaller, and in an alloy it also counts how the atoms share the space.", "Our own script averages the atoms' charges, and gives any maximum of the density on a bond between two like atoms of a non-metal or metalloid to those atoms.", "The values leave out spin–orbit coupling.", "The remaining notes are on the crystal's structure and ground state.", "The magnetic orders were compared without spin–orbit coupling, which is strong on Rh, and can change which is lowest.", "r²SCAN can choose the wrong magnetic order, or give one to a crystal that really has none."], "caution": "The crystal's structure or ground state is in some doubt; see the notes after the results.", "values": {"mean_charges_e": {"Rb": 0.92, "Rh": 1.67, "I": 3.46, "O": -1.01}, "charges_of_unlike_sites_e": {"O": {"from": -1.04, "to": -0.96}}, "mean_basin_volumes_Å3": {"Rb": 27.1, "Rh": 11.2, "I": 9.1, "O": 15.2}}, "structure": {"cell": {"a": 5.174, "c": 6.39}, "sites": [["Rb", "1a", 0, 0, 0], ["Rh", "1d", "1/3", "2/3", 0.5], ["I", "1f", "2/3", "1/3", 0.5], ["O", "6l", 0.3831, 0.0116, 0.6689]], "relaxed_in": "r²SCAN", "starting_structure": "a calculated one from the Open Quantum Materials Database"}, "ground_state": {"method": "r²SCAN", "program": "our DFT code", "energy_above_hull_meV_per_atom": 52, "magnetic_order": "ferromagnetic", "kind_of_order_is_decided_in_this_method": false}, "notes_on_the_results": {"notes": ["The basins leave out 6% of the cell, where the density is under 0.001 electrons per bohr³.", "The remaining notes are on the crystal's structure and ground state.", "The magnetic order is undecided, since the lowest states are too close to rank with confidence.", "A distortion to a lower symmetry strains the crystal by up to 1.7% and shifts atoms by up to 0.06 Å, which is averaged out in the structure that is given.", "Without a U, the gap in r²SCAN of a compound with moments on an open d shell can be several times too narrow."]}, "run_times": {"this_property": ["Our DFT code, r²SCAN single point with Bader charges (9 atoms, 240 k-points, spin-polarised): 29 s on 16 vCPUs (Intel Xeon)."]}}